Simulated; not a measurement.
{"formula": "FeAsTe", "space_group": "P2_1/c", "property": "band gap", "method": {"name": "HSE06, without phonons or spin–orbit coupling, but for the values that name the coupling", "program": "dft", "known_error": "In our tests on eight compounds of Cr, Fe, Co or Ni without moments, HSE06's gap was always wider than the measured one, by 0.5 to 2.3 eV, about as much as it lay above plain r²SCAN's."}, "notes": ["If this gap lies between the filled and the empty d levels of Fe, HSE06 may overstate it, since in pyrite it sets such levels over 1 eV farther apart than GW does (Zhang and Jiang, 2021, Front. Chem. 9, 747972).", "HSE06's band edges were sought on its k-mesh, at points where the ground state's bands lie at or near their edges, and where its own levels pointed to a narrower gap. So a place that symmetry doesn't fix is usually taken from those bands, and is only rough.", "The change that spin–orbit coupling makes to the gap is from HSE06 made self-consistent with it.", "Coordinates of k are in the reciprocal axes of the conventional cell."], "structure": {"cell": {"a": 6.201, "b": 6.102, "c": 6.226, "beta": 114.13}, "sites": [["Fe", "4e", 0.2146, 0.0094, 0.2078], ["As", "4e", 0.1431, 0.1478, 0.8376], ["Te", "4e", 0.3464, 0.6284, 0.1342]], "relaxed_in": "r²SCAN", "starting_structure": "a calculated one from the Materials Project"}, "values": {"band_gap_eV": 1.54, "gap_type": "indirect", "valence_top_at": "near k = (0.33, 0, −0.33)", "conduction_bottom_at": "zone-boundary point k = (0.5, 0, 0)", "least_direct_gap_eV": 1.61, "least_direct_gap_at": "zone-boundary point k = (0.5, 0, 0)", "band_gap_with_spin_orbit_eV": 1.52, "least_direct_gap_with_spin_orbit_eV": 1.59}, "ground_state": {"method": "r²SCAN", "program": "dft", "energy_above_hull_meV_per_atom": 0, "band_gap_eV": 0.93, "band_gap_with_spin_orbit_eV": 0.92, "magnetic_order": "none"}, "run_times": {"this_property": ["HSE06 single point with band energies, 2 runs (12 atoms): 46 s (20 k-points, bands at 2 k-points) and 3.9 min (72 k-points, bands at 7 k-points) on 16 vCPUs (AMD EPYC).", "HSE06+SOC single point with band energies (12 atoms, 20 k-points, bands at 2 k-points): 3.5 min on 32 vCPUs (AMD EPYC).", "Together these used 3.1 vCPU-hours."]}}